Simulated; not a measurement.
{"formula": "Ga8As7N", "space_group": "F-43m", "property": "a calculation that gave no result", "of": {"calculation": "a search for hops in a learned potential", "settings": {"ion": "N", "by": "vacancy"}}, "method": {"name": "a search for hops in a learned potential, for the crystal as relaxed in r²SCAN", "program": "UPET 0.3.1, and the DFT code"}, "caution": "The crystal's structure or ground state is in some doubt; see the notes after the results.", "structure": {"cell": {"a": 11.057}, "sites": [["Ga", "16e", 0.1259, 0.1259, 0.1259], ["Ga", "16e", 0.6107, 0.6107, 0.6107], ["As", "4a", 0, 0, 0], ["As", "24g", 0.501, 0.25, 0.25], ["N", "4b", 0.5, 0.5, 0.5]], "relaxed_in": "r²SCAN", "starting_structure": "an ordered model of a disordered alloy, made by putting other elements into a structure from the Materials Project or the Crystallography Open Database and relaxing it with the learned potential PET-OMat"}, "ground_state": {"method": "r²SCAN", "program": "dft", "energy_above_hull_meV_per_atom": 135, "magnetic_order": "none"}, "notes_on_the_results": {"notes": ["No barrier is given for N by vacancies, since the search in the learned potential failed to reach the saddle of a hop that may decide the barrier, and a second search, in PET-OMat, gave no sound path either. So DFT had no sound path to calculate. The search ran in the learned potential PET-MAD, in a supercell of 64 atoms that repeats every 11.1 Å, with the crystal's lattice held. The vacancy is on a single site (1 atom of Ga has moved 1.0 Å). Halfway along, and roughly relaxed by the potential in the smaller cell, one hop whose saddle wasn't reached lies at 2.50 eV. The search broke down there, so that is no result. Its band had its highest image at 4.99 eV when given up, which is no result either. The search was then repeated with PET-OMat as the potential. Halfway along, and roughly relaxed by the potential in the smaller cell, one hop whose saddle wasn't reached lies at 2.07 eV. The search broke down there, so that is no result. Its band had its highest image at 3.96 eV when given up, which is no result either. Every barrier, place, length and energy here, but the perfect crystal's, comes from structures that the learned potential relaxed and DFT didn't. Fixed settings of the search for hops, unless a run says otherwise: BFGS relaxes the defect's forms to 0.015 eV/Å or for 150 steps, whichever comes first. A band starts with 5 to 9 images between its ends, and has springs of 1 eV/Å² and the improved tangent. FIRE moves it to 0.3 eV/Å or for 25 steps, and then, with its top image climbing and looser limits for the others, to 0.04 eV/Å or for 80 steps. A band that passes a resting place is split there. A top image that hasn't settled is then moved on its own, by BFGS. A hop is given up if its ends relax to other places, if over 0.12 eV/Å is left on its top image, or if an atom jumps over 2.2 Å between images. In a larger cell BFGS relaxes each form and saddle to 0.01 eV/Å or for 110 steps, with a saddle kept from moving along its band. Any band still running 120 minutes into the search is stopped, and so is any relaxation at 180 minutes. Within one search, any second potential only recalculates the energies, with no atom moved, and its figures aren't given here.", "The remaining notes are on the crystal's structure and ground state.", "The ground state's bands, in r²SCAN, touch or overlap only slightly, and that functional can close a real gap."]}, "run_times": {"this_calculation": ["The learned potential PET-MAD, relaxations and nudged elastic bands for a vacancy's hops (63 atoms, minima and saddles relaxed again with 255 atoms): 11 min on 16 vCPUs (AMD EPYC).", "The learned potential PET-OMat, relaxations and nudged elastic bands for a vacancy's hops (63 atoms, minima and saddles relaxed again with 255 atoms): 6.5 min on 16 vCPUs (AMD EPYC).", "Together these used 4.6 vCPU-hours."]}}